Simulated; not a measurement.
{"formula": "Pd3In7", "space_group": "Im-3m", "property": "relaxed structure and formation energy", "method": {"name": "r²SCAN", "program": "dft", "known_error": "On alloys and other crystals with few anions or none in our tests, it missed measured formation enthalpies by 0.05 eV per atom and volumes by 1.5% on average."}, "notes": ["A learned potential took the relaxation's first steps, and DFT finished it. No distortion of lower symmetry was looked for, except any that an order of spins or orbitals brings, so the crystal may be unstable against one.", "The hull is built from a list of measured and predicted phases of these elements, in the same method. Most of those were relaxed by a learned potential and then loosely by DFT, which in a few left the potential's cell as it was.", "In our tests the cohesive energies of 22 transition metals missed by 0.4 eV per atom on average, and a compound carries its elements' errors in proportion.", "The states at the Fermi level are averaged over about 0.1 eV.", "A label such as In1 counts that element's sites, in the structure's order.", "The formation energy is relative to fcc Pd (ferromagnetic in r²SCAN, unlike the real metal; the moments lower it by about 10 meV per atom) and tetragonal In.", "Our list of phases has no other structure of this formula, so none was compared."], "structure": {"cell": {"a": 9.503}, "sites": [["Pd", "12e", 0.3483, 0, 0], ["In", "12d", 0.25, 0, 0.5], ["In", "16f", 0.1618, 0.1618, 0.1618]], "relaxed_in": "r²SCAN", "before_relaxation": {"source": "a calculated one from the Materials Project", "space_group": "Im-3m", "cell": {"a": 9.517}, "sites": [["Pd", "12e", 0.3484, 0, 0], ["In", "12d", 0.25, 0, 0.5], ["In", "16f", 0.1618, 0.1618, 0.1618]]}}, "values": {"formation_energy_eV_per_atom": -0.458, "energy_above_hull_meV_per_atom": 0, "cohesive_energy_eV_per_atom": 3.37, "band_gap_eV": 0.0, "states_at_fermi_level_per_eV_per_atom": 0.17, "unenhanced_sommerfeld_coefficient_mJ_per_K2_per_mol_of_atoms": 0.39, "density_g_per_cm3": 8.69, "volume_Å3_per_atom": 21.45, "magnetic_order": "none", "dimensions_of_bonding": 3, "is_polar": false, "nearest_neighbours_Å": {"Pd–In": 2.78}, "neighbours": {"Pd": "8 In (4 at 2.78 and 4 at 2.81 Å) and 1 Pd at 2.88 Å", "In1": "4 Pd at 2.78 Å and 4 In at 3.36 Å", "In2": "3 Pd at 2.81 Å and 4 In (1 at 2.90 and 3 at 3.08 Å)"}, "lowest_mixture_of_other_formulas": [{"formula": "PdIn2", "space_group": "Fm-3m", "share_of_atoms": 0.8, "formation_energy_eV_per_atom": -0.481, "structure_is_by_analogy": true}, {"formula": "PdIn5", "space_group": "P4/mmm", "share_of_atoms": 0.2, "formation_energy_eV_per_atom": -0.244, "structure_is_by_analogy": true}], "energy_above_that_mixture_meV_per_atom": -24}, "measured": ["The measured enthalpy of formation is −0.446 eV per atom, at 300 K, by direct drop calorimetry, taken here to be of the form with space group Im-3m (Amore et al., Thermochimica Acta, 2009).", "A measured enthalpy of formation is usually for about 298 K, and from the elements in their standard states. It includes zero-point motion and the heat that the compound and its elements take up from 0 K, which a calculated formation energy leaves out.", "Measured: formation enthalpy -430 kJ/mol, or -0.446 eV per atom (at 300 K, by direct drop calorimetry).", "Measured: formation enthalpy -430 kJ/mol, or -0.4457 eV/atom (300 K, high-temperature direct drop calorimetry)."], "notes_on_the_results": {"notes": ["The relaxed crystal is itself among the listed phases, one from the Materials Project, and the Materials Project or the COD lists a sample in its space group.", "No lower state came from starting with parallel spins.", "Its electrons could fill whole bands, but these overlap the next by at least 1.79 eV."]}, "run_times": {"relaxation_and_ground_state": ["r²SCAN single point, 5 runs (20 atoms): from 25 s (5×5×5 k-mesh, light settings) to 70 s (5×5×5 k-mesh, spin-polarised, light settings) on 4 vCPUs, summing to 3.8 min.", "r²SCAN relaxation (20 atoms, 5×5×5 k-mesh, 4 steps): 32 s on 16 vCPUs (Intel Xeon).", "r²SCAN single point with band energies (20 atoms, 5×5×5 k-mesh, bands at 29 k-points): 9 s on 16 vCPUs (AMD EPYC).", "Together these used 26 vCPU-minutes."]}}